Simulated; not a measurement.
{"formula": "Ba3CaAm2O9", "space_group": "P-3m1", "property": "magnetic ground state among collinear orders", "method": {"name": "r²SCAN", "program": "dft", "known_error": "On compounds of Ce, Yb and the actinides in our tests, it told rightly whether a magnet has a net moment or is an antiferromagnet in 29 of 41, and gave moments to 30 of 43 that have no magnetic order."}, "notes": ["The moments are spins alone, and a site's is that within a sphere whose radius is about 0.4 of its atom's shortest bond.", "A label such as O2 counts that element's sites, in the structure's order.", "The values with spin–orbit coupling rest on a further run, with no atom moved and the spins started along c. All the others leave it out.", "Nearly all the compounds of Am from which the hull is built are copies of like elements' compounds, so a missing competing phase is likelier than usual.", "A partly filled 5f shell has several states in r²SCAN, and a calculation can end in one that is up to 0.1 eV per atom above the lowest, with another gap and another ranking of the magnetic orders. In our tests against measurement, r²SCAN bound trivalent americium too weakly, by about 0.8 eV for each Am atom, and tetravalent by 0.4. So it can make americium divalent where it really isn't.", "The moments on americium are the spins alone, without the orbital moment, which opposes the spin and is usually as large or larger. The real moments on americium, and their order, may be quite different, or they may vanish.", "The fillings of the 5f orbitals in these states weren't compared, so some of the difference between them may not be a coupling of the spins.", "r²SCAN puts the filled 5f levels of americium too high and the empty ones too low, so the real gap may be much wider than r²SCAN's, as it was by 1.5 to 2 eV in our tests of three dioxides.", "With spin–orbit coupling a gap in r²SCAN is usually too narrow, so it needn't be nearer the real one than the gap without."], "caution": "Some of these results are doubtful; see the notes after them.", "structure": {"cell": {"a": 6.12, "c": 7.518}, "sites": [["Ba", "1a", 0, 0, 0], ["Ba", "2d", "1/3", "2/3", 0.3481], ["Ca", "1b", 0, 0, 0.5], ["Am", "2d", "1/3", "2/3", 0.8343], ["O", "3e", 0.5, 0, 0], ["O", "6i", 0.1745, 0.8255, 0.6751]], "relaxed_in": "r²SCAN", "starting_structure": "a guess, made by putting other elements into another crystal's structure, with its cell estimated from like compounds, by learned potentials and a fit to DFT's volumes"}, "values": {"magnetic_order": "antiferromagnetic", "kind_of_order_is_decided_in_this_method": true, "net_moment_μB_per_formula_unit": 0.0, "site_moments_μB": {"Am": [3.91, -3.91], "O2": [0.1, -0.1]}, "with_spin_orbit": {"sizes_of_spin_moments_μB": {"Am": 3.69}}, "without_it_on_the_same_k_points": {"sizes_of_spin_moments_μB": {"Am": 3.91}}, "list_of_orders": [{"order": "the ground state's order (spins opposed in all of the Am–Am pairs at 4.32 Å, none at 6.12 Å and all at 6.14 Å)", "energy_meV_per_magnetic_atom": -81}, {"order": "spins opposed in all of the Am–Am pairs at 4.32 Å, none at 6.12 Å and none at 6.14 Å", "energy_meV_per_magnetic_atom": -79}, {"order": "spins opposed in 2/3 of the Am–Am pairs at 4.32 Å, 2/3 at 6.12 Å and 1/3 at 6.14 Å", "energy_meV_per_magnetic_atom": -53}, {"order": "spins opposed in 2/3 of the Am–Am pairs at 4.32 Å, 2/3 at 6.12 Å and 2/3 at 6.14 Å", "energy_meV_per_magnetic_atom": -50}, {"order": "parallel spins", "energy_meV_per_magnetic_atom": 0}]}, "ground_state": {"method": "r²SCAN", "program": "dft", "energy_above_hull_meV_per_atom": 0}, "notes_on_the_results": {"notes": ["By their coarse meshes of k-points, the list's energies can be several meV off.", "Spins are opposed in all of the Am–Am pairs at 4.32 Å and in none at 6.12 Å. The spins form alternating (001) layers, 2.5 to 5.0 Å apart. The pairs that O bridges at over 140° are Am–O–Am at 4.32 Å (180°), all opposed.", "This is the lowest state found from eight collinear starts. The list's distances and energies, per Am, are from rougher runs with fewer k-points, on the structure relaxed from parallel spins. With the full k-points, and relaxed only where that promised a gain, this state lies 81 meV per Am below parallel spins. Relaxing this order promised next to no gain, so its structure is the one to which the parallel start relaxed. The list leaves out further states, from −27 up."]}}